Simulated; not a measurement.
{"formula": "MgS", "space_group": "R3m", "property": "piezoelectric response", "method": {"name": "r²SCAN, from the Berry phases and stresses of strained cells, the Born charges and the vibrations at Γ, at 0 K", "program": "dft", "known_error": "In our tests of r²SCAN on three crystals like wurtzite, d₃₃ was 2 to 20% from the measured one, and a soft crystal's coefficients, or those whose electrons' and atoms' parts largely cancel, can be much further off."}, "notes": ["The coefficients are the independent ones of one domain, in Voigt's notation, with x along a and y in the plane of a and b. e is for a held strain, and d for a free crystal. Both change sign in the inverted crystal.", "The remaining notes are on the crystal's structure and ground state.", "The gap in r²SCAN is typically 20 to 30% too narrow, by our tests."], "values": {"largest_longitudinal_e_C_per_m2": 0.47, "largest_longitudinal_d_pC_per_N": 8.1, "largest_shear_d_pC_per_N": 12.0, "size_of_hydrostatic_d_pC_per_N": 0.4, "largest_longitudinal_g_mV_m_per_N": 130, "largest_thickness_coupling_k2_percent": 3.9, "largest_shear_thickness_coupling_k2_percent": 6.6, "largest_clamped_film_e31f_C_per_m2": 0.41, "largest_harvesting_figure_GPa": 2.8, "e_C_per_m2": {"e15": 0.18, "e22": 0.13, "e31": 0.21, "e33": -0.47}, "d_pC_per_N": {"d15": 8.5, "d22": 1.9, "d31": 3.9, "d33": -8.1}, "elastic_constants_GPa": {"C11": 92.0, "C12": 48.9, "C13": 40.5, "C33": 96.0, "C44": 18.9, "C14": -5.1}}, "structure": {"cell": {"a": 4.015, "c": 39.012}, "sites": [["Mg", "3a", 0, 0, 0], ["Mg", "3a", 0, 0, 0.1662], ["Mg", "3a", 0, 0, 0.4164], ["Mg", "3a", 0, 0, 0.5831], ["S", "3a", 0, 0, 0.1033], ["S", "3a", 0, 0, 0.3536], ["S", "3a", 0, 0, 0.5201], ["S", "3a", 0, 0, 0.937]], "relaxed_in": "r²SCAN", "starting_structure": "a calculated one from the Alexandria database"}, "ground_state": {"method": "r²SCAN", "program": "dft", "energy_above_hull_meV_per_atom": 27, "magnetic_order": "none"}, "notes_on_the_results": {"notes": ["The longitudinal e is largest in size along c, at −0.47 C/m². Of that, +0.43 comes from the electrons with the atoms held, and −0.90 from the atoms' shifts, which follow the vibration at 329 cm⁻¹ (57% Mg and 43% S, by kinetic energy).", "A plate's most nearly longitudinal thickness vibration has a coupling k² of up to 3.9%, with the plate's normal along c. Along it, the static permittivity with the cell held is 6.5, and the stiffness against stretching is 96 GPa. A shear thickness vibration's k² is up to 6.6%, with the normal along (x, y, z) = (0.00, 0.56, 0.83). Its motion is along (x, y, z) = (0.00, 0.84, −0.54), with an e of 0.33 C/m² in size and a stiffness at zero field of 27.4 GPa. The static permittivity along that normal is 6.4.", "In a film that its substrate holds in the plane, the transverse coefficient e₃₁,f, which is the charge on its faces for a stretch in the plane, is up to 0.41 C/m² in size, with the film's normal along c. With that normal, e₃₁,f is +0.41 C/m² for any stretch in the plane. Of the +0.41, −0.40 comes from the electrons with the atoms held, and +0.81 from the atoms' shifts, which follow the vibration at 329 cm⁻¹ (57% Mg and 43% S, by kinetic energy). The harvesting figure e₃₁,f²/ε is up to 2.8 GPa, with the normal along c, where the film's relative permittivity is 6.7.", "In size, the largest longitudinal d is 8.1 pC/N, along c. The largest voltage coefficient g of a plate with electrodes on its faces, which is d over the free crystal's permittivity, both along its normal, is 130 mV m/N, along c. The largest shear coefficient of any cut is 12.0 pC/N in size, with the field along (x, y, z) = (0.00, 0.54, 0.84), and the shear in a plane that contains the field. The hydrostatic coefficient, which is the polarisation that an equal pressure on all sides gives, is 0.4 pC/N in size. For a field along the polar axis, in whichever sense gives the larger result, the least of the three principal strain coefficients is −3.9 pC/N.", "The remaining notes are on the crystal's structure and ground state.", "The crystal lies 27 meV per atom above another structure of this formula, a measured one (COD 9008672) in space group Fm-3m."]}, "run_times": {"this_property": ["r²SCAN DFPT Γ-point phonons, permittivity and Born charges with their ground state (8 atoms, 64 k-points, further k-points of its own for the field's response): 19 s on 16 vCPUs (AMD EPYC).", "r²SCAN single point with Berry-phase polarisation, 5 runs (8 atoms, 6×6×6 k-mesh): 13 to 21 s each on 4 vCPUs (AMD EPYC), summing to 94 s.", "Together these used 11 vCPU-minutes."]}}